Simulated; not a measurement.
{"formula": "C13H11Br2NO", "space_group": "P-1", "property": "effective masses", "method": {"name": "r²SCAN+rVV10 without spin–orbit coupling or phonons, as the bare bands' conductivity masses, averaged over each edge's carriers at 300 K", "program": "The DFT code and BoltzTraP2 26.3.1"}, "notes": ["A carrier's mass is the harmonic mean over directions.", "The distance to the next band is the least at one k-point, among the states within 0.1 eV of the edge.", "Values are capped at 50 mₑ. A heavier mass is only rough, and the interpolation's noise can make it far too light.", "Coordinates of k are in the reciprocal axes of the conventional cell."], "caution": "The crystal's structure or ground state is in some doubt; see the notes after the results.", "structure": {"cell": {"a": 7.06, "b": 9.553, "c": 10.225, "alpha": 68.73, "beta": 85.63, "gamma": 68.76}, "sites": [["C", "2i", 0.0887, 0.1386, 0.1963], ["C", "2i", 0.1241, 0.017, 0.3239], ["C", "2i", 0.1316, 0.2234, 0.9454], ["C", "2i", 0.1585, 0.1015, 0.0747], ["C", "2i", 0.1668, 0.32, 0.7013], ["C", "2i", 0.2263, 0.8551, 0.3344], ["C", "2i", 0.2233, 0.2941, 0.5802], ["C", "2i", 0.2594, 0.9369, 0.0857], ["C", "2i", 0.292, 0.8126, 0.22], ["C", "2i", 0.2887, 0.0325, 0.8327], ["C", "2i", 0.3127, 0.1352, 0.5809], ["C", "2i", 0.3205, 0.9074, 0.9621], ["C", "2i", 0.3452, 0.0078, 0.7045], ["H", "2i", 0.0084, 0.2629, 0.1867], ["H", "2i", 0.0563, 0.3493, 0.9305], ["H", "2i", 0.0754, 0.0443, 0.4174], ["H", "2i", 0.0979, 0.4368, 0.7105], ["H", "2i", 0.2019, 0.3955, 0.4826], ["H", "2i", 0.2865, 0.4747, 0.961], ["H", "2i", 0.3664, 0.688, 0.2293], ["H", "2i", 0.3546, 0.1185, 0.4819], ["H", "2i", 0.3957, 0.7852, 0.9642], ["H", "2i", 0.4079, 0.5317, 0.8358], ["H", "2i", 0.4168, 0.8837, 0.7111], ["O", "2i", 0.2914, 0.4968, 0.86], ["N", "2i", 0.1956, 0.1916, 0.8276], ["Br", "2i", 0.2738, 0.6966, 0.5173], ["Br", "2i", 0.2964, 0.4174, 0.2017]], "relaxed_in": "r²SCAN+rVV10", "starting_structure": "a measured one from the Crystallography Open Database"}, "values": {"electron_mass_mₑ": 5.3, "electron_masses_by_direction_mₑ": {"along a": 1.9, "at 22° from [1−10]": 22, "at 5° from the normal to the ab plane": "over 50"}, "electron_density_of_states_mass_mₑ": 6.0, "effective_density_of_conduction_states_at_300_K_per_cm3": 3.7e+20, "conduction_bottom_at": "zone-boundary point k = (0.5, 0.5, 0.5)", "distance_to_the_next_conduction_band_eV": 0.37, "hole_mass_mₑ": 5.7, "hole_masses_by_direction_mₑ": {"at 2° from [011]": 4.4, "at 16° from [11−1]": 5.7, "at 19° from [1−11]": 8.1}, "hole_density_of_states_mass_mₑ": 5.3, "effective_density_of_valence_states_at_300_K_per_cm3": 3.1e+20, "valence_top_at": "zone-boundary point k = (0, 0.5, 0.5)", "distance_to_the_next_valence_band_eV": 0.06}, "ground_state": {"method": "r²SCAN+rVV10", "program": "dft", "energy_above_hull_meV_per_atom": 209, "magnetic_order": "none"}, "notes_on_the_results": {"notes": ["Electrons, whose edge lies at the zone-boundary point k = (0.5, 0.5, 0.5): 1.93 mₑ along a, 22.5 at 22° from [1−10] and 110 at 5° from the normal to the ab plane, with a harmonic mean of 5.26. Their density-of-states mass, with all bands and valleys, is 5.97 mₑ. At the edge's own wavevector, the next band lies 0.55 eV higher. Among the states within 0.1 eV of the edge, that vertical distance falls to about 0.37 eV.", "The remaining notes are on the crystal's structure and ground state.", "Its volume ends 6% smaller than in the measured structure from which it began. The calculation leaves out thermal and zero-point expansion.", "In our tests on crystals of molecules, so narrow a gap in r²SCAN+rVV10 was typically 25 to 40% narrower than HSE06's, which may itself be too narrow."], "on_the_method": {"known_error": "We have no test on crystals of molecules or on bands as narrow as its electrons' and holes', whose masses depend strongly on the functional, and whose real carriers often hop as small polarons."}}, "run_times": {"this_property": ["r²SCAN+rVV10 single point with band energies, 4 runs (56 atoms, 24 k-points): from 20 s (bands at 58 k-points) to 64 s (bands at 320 k-points) on 16 vCPUs, summing to 2.9 min.", "BoltzTraP2, band interpolation and Boltzmann transport (56 atoms, 9 bands, 314 irreducible k-points): 4 s on 4 vCPUs (AMD EPYC).", "Together these used 47 vCPU-minutes."]}}